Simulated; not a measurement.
{"material": "amorphous SiO₂/largely crystalline HfO₂ with an oxide layer of 75% Ti and 25% In", "family": "dipole layers between amorphous silica and largely crystalline hafnia", "design": {"dopant": "In", "codopant": "Ti", "share": 75}, "added_cations_1e14_per_cm2": {"In": 1.81, "Ti": 5.44}, "method": "Learned potentials made this structure. NEP89 quenched the two films, and PET-MAD relaxed them, and then, with every mass set to 25 u, melted the middle of the stack at 5000 K, held it at 3200 K for 4.5 ps, cooled it to 1400 K in 9 ps and then to 100 K, and relaxed it. r²SCAN at 500 eV (PAW, Γ point, dipole correction) then relaxed it for up to 12 steps, towards 0.12 eV/Å. Atoms tagged 0 stayed where the potentials put them, and those tagged 2 moved as one body. The undoped stacks' and crystalline oxides' values were calculated beforehand in the DFT code, with the same PAW files. A threshold shift is the vacuum step of a blank, which is the same stack with a layer of HfO₂, less this stack's.", "check_against_measurements": "This method missed its check: for six elements, differences between mean shifts were 0.32 V off, where 0.25 was allowed and predicting no change gives 0.44. That supports a large change's direction, and not its size. The other quantities are unchecked. No measured shift was compared for In. Measured with Ti alone, in other stacks: about +0.25 V for 1 nm of its oxide (Maeng et al., Applied Physics Letters 96, 082905, 2010).", "limits": "There is no silicon channel, gate metal or fixed charge, and the layer was put at the interface by hand. The potentials have no explicit long-range electrostatics. PET-MAD's energies favour large dipoles more than r²SCAN's do, so it probably exaggerates differences between layers. The slab's free faces can set its gap. The melt's height is fixed by an assumed volume for each oxide, which the added thickness mostly repeats.", "note": "This is one small glass. Its step scatters from glass to glass by 0.6 to 1.2 V, depending on the layer, so only the mean of many is a prediction. A state's shares are as the DFT code divides it among the atoms, and another division would give other shares.", "zero_of_the_shifts": "The blank only adds HfO₂ to HfO₂, which should shift nothing, yet its vacuum step lies 0.26 ± 0.05 V from that of the stack with no layer, for an unknown cause. So the zero of these shifts is unsure by about that much, and those from the blank were mostly more negative than the measured ones. This layer's mean shift is negative from the blank and positive from the stack with no layer, so the calculation doesn't show which way it moves a threshold.", "threshold_shift_of_all_cells_V": {"mean": -0.133, "standard_error": 0.06, "cells": 127, "mean_from_the_stack_with_no_layer": 0.128}, "r2SCAN": {"vacuum_step_hafnia_less_silica_eV": -0.596, "slab_gap_eV": 2.386, "highest_filled_state_shares": {"Si": 0.0, "O": 0.95, "Hf": 0.05, "In": 0.0, "Ti": 0.0}, "lowest_empty_state_shares": {"Si": 0.01, "O": 0.41, "Hf": 0.02, "In": 0.32, "Ti": 0.23}, "threshold_shift_V": -0.796, "largest_force_left_eV_per_angstrom": 0.112, "dopants": {"In": {"effective_coordination_number": 3.56, "oxygen_bond_angstrom": 2.068, "share_of_its_oxygens_on_Si": 0.17, "share_of_its_oxygens_on_Hf": 0.5}, "Ti": {"effective_coordination_number": 4.46, "oxygen_bond_angstrom": 1.881, "share_of_its_oxygens_on_Si": 0.08, "share_of_its_oxygens_on_Hf": 0.75}}, "Si_O_Si_bridges": 46, "oxygens_on_one_Si": 4, "O_O_bonds": 0}, "structure_from_the_learned_potentials": {"cell_angstrom": [10.5, 10.5, 29.0], "elements": "Si O O O O O O O O O Si Si O Si O O O O O Si O O Si Si Si O O Si O O O O O Si Si Si Si O O O Si O Si O O Si O Si O O O O O O O Si Si O O Si O Si Si O O Si O O O O O Si Hf Hf O Hf Hf O O O Hf O Hf O O O O O O O O O O O Hf Hf O O O O O O O O O O O Hf O O O Hf O Hf Hf O Hf O O Hf O Hf Hf O O Hf O O Hf O O Hf Hf O Hf O O O Hf O Hf O O Hf O O O In O O O Ti O O O Ti O O O O Ti O Ti In O Ti Ti", "tags": "01001000000011111010000110011010001111010101011010101011001001100001111011121212221222222221112211222112122112121211121212221112211121211112122111111111111111111111111", "positions_angstrom": [[1.001, 0.464, 6.332], [0.768, 9.212, 10.048], [0.733, 9.462, 5.706], [10.414, 1.648, 5.991], [2.763, 8.64, 11.849], [9.079, 9.995, 8.669], [3.467, 5.588, 7.544], [7.79, 6.24, 5.344], [2.524, 7.428, 5.719], [0.857, 7.606, 7.657], [3.625, 1.691, 6.796], [9.263, 5.832, 5.927], [9.752, 1.799, 12.71], [4.116, 9.575, 11.89], [7.163, 1.253, 12.466], [6.869, 3.845, 11.932], [6.962, 6.51, 11.741], [1.061, 4.887, 7.894], [1.001, 10.456, 12.318], [0.24, 6.236, 8.287], [2.949, 3.075, 7.282], [9.174, 3.035, 8.024], [0.988, 7.881, 6.055], [7.717, 5.133, 11.382], [2.33, 4.076, 11.422], [4.939, 6.402, 5.396], [7.831, 2.153, 5.966], [0.503, 1.426, 11.762], [10.463, 6.418, 9.848], [4.55, 7.909, 7.476], [5.382, 1.948, 10.442], [6.599, 3.22, 8.024], [0.977, 0.293, 7.938], [2.572, 4.368, 8.157], [8.427, 1.293, 13.545], [0.067, 10.42, 9.21], [0.03, 6.234, 11.432], [7.454, 8.924, 10.505], [10.41, 6.859, 5.334], [5.377, 8.575, 12.082], [3.802, 6.824, 6.511], [7.919, 2.278, 10.173], [9.294, 2.764, 6.4], [7.94, 4.822, 9.788], [5.089, 1.95, 6.128], [6.356, 7.835, 11.053], [2.714, 4.144, 9.8], [7.906, 3.385, 9.001], [1.646, 2.602, 11.741], [3.947, 0.714, 8.029], [4.078, 0.148, 13.111], [9.305, 6.053, 7.551], [0.033, 1.189, 10.222], [6.349, 5.993, 7.506], [1.213, 5.22, 11.787], [6.751, 2.306, 11.304], [7.565, 9.588, 9.0], [6.233, 4.165, 5.569], [0.319, 7.697, 12.113], [6.339, 5.727, 5.899], [6.504, 0.295, 8.774], [5.006, 0.708, 9.358], [1.198, 9.004, 11.598], [2.498, 0.951, 5.884], [7.126, 8.416, 7.981], [6.422, 2.822, 6.437], [9.533, 4.225, 5.674], [9.207, 5.472, 12.052], [5.552, 7.252, 9.772], [3.494, 4.508, 12.465], [4.278, 10.179, 10.379], [5.906, 7.376, 8.211], [1.698, 2.729, 19.568], [8.526, 2.838, 16.51], [4.38, 0.208, 16.312], [8.78, 6.989, 23.237], [5.256, 7.751, 19.588], [1.777, 8.244, 21.653], [3.543, 9.322, 20.014], [1.78, 0.269, 21.847], [3.529, 9.656, 22.136], [5.279, 8.244, 21.655], [7.232, 5.315, 18.38], [0.033, 5.84, 23.66], [3.529, 3.033, 23.608], [8.78, 5.517, 21.851], [0.03, 8.279, 23.609], [5.278, 2.993, 21.651], [7.026, 3.032, 23.607], [7.029, 8.282, 23.612], [3.531, 0.593, 23.661], [3.383, 1.565, 19.835], [3.504, 4.177, 19.888], [7.105, 6.855, 19.802], [3.53, 4.404, 22.136], [0.03, 9.654, 22.139], [10.324, 4.122, 15.817], [1.938, 9.324, 17.994], [0.03, 3.031, 23.606], [7.029, 0.592, 23.666], [1.78, 2.994, 21.651], [0.133, 9.08, 16.175], [0.35, 4.238, 20.046], [3.53, 5.842, 23.664], [0.001, 6.851, 19.869], [8.779, 8.244, 21.655], [5.282, 0.268, 21.847], [0.212, 0.054, 18.091], [2.194, 1.994, 15.0], [5.278, 5.518, 21.848], [1.471, 6.585, 17.798], [7.029, 9.655, 22.141], [4.547, 3.442, 17.697], [1.781, 6.989, 23.235], [5.08, 2.805, 19.596], [6.684, 4.067, 19.839], [4.826, 8.589, 15.898], [8.779, 0.268, 21.852], [3.421, 6.793, 19.586], [5.28, 1.74, 23.235], [7.091, 9.411, 19.81], [8.779, 1.74, 23.236], [5.279, 6.99, 23.237], [7.028, 5.843, 23.661], [5.186, 9.039, 18.032], [3.708, 0.136, 18.425], [6.883, 4.254, 16.482], [0.03, 0.592, 23.662], [1.781, 1.741, 23.234], [8.84, 6.607, 17.968], [8.889, 4.05, 18.12], [1.735, 7.949, 19.566], [7.028, 4.405, 22.136], [0.058, 9.354, 19.865], [0.031, 4.405, 22.136], [5.366, 6.118, 18.106], [10.229, 1.599, 16.632], [8.838, 7.421, 14.936], [8.801, 8.074, 19.505], [1.782, 5.519, 21.845], [10.465, 5.331, 18.473], [3.526, 8.283, 23.606], [8.779, 2.994, 21.653], [3.405, 5.498, 17.929], [1.585, 6.732, 14.814], [3.83, 4.917, 15.787], [4.905, 2.363, 14.837], [10.188, 5.942, 14.946], [8.658, 10.348, 14.295], [8.13, 2.449, 14.613], [8.824, 9.545, 17.904], [1.257, 2.602, 16.404], [0.212, 1.458, 19.438], [5.573, 0.967, 18.802], [3.509, 7.396, 16.823], [1.839, 8.175, 16.141], [6.917, 9.187, 16.257], [4.881, 7.299, 14.451], [2.06, 1.395, 17.636], [1.669, 3.973, 17.792], [8.77, 9.068, 15.637], [7.591, 1.312, 17.346], [3.729, 0.967, 14.752], [3.455, 5.949, 13.951], [2.864, 9.217, 15.166], [6.923, 10.252, 17.996], [5.158, 3.7, 16.022]]}, "structure_after_r2SCAN": {"cell_angstrom": [10.5, 10.5, 29.0], "elements": "Si O O O O O O O O O Si Si O Si O O O O O Si O O Si Si Si O O Si O O O O O Si Si Si Si O O O Si O Si O O Si O Si O O O O O O O Si Si O O Si O Si Si O O Si O O O O O Si Hf Hf O Hf Hf O O O Hf O Hf O O O O O O O O O O O Hf Hf O O O O O O O O O O O Hf O O O Hf O Hf Hf O Hf O O Hf O Hf Hf O O Hf O O Hf O O Hf Hf O Hf O O O Hf O Hf O O Hf O O O In O O O Ti O O O Ti O O O O Ti O Ti In O Ti Ti", "tags": "01001000000011111010000110011010001111010101011010101011001001100001111011121212221222222221112211222112122112121211121212221112211121211112122111111111111111111111111", "positions_angstrom": [[1.001, 0.464, 6.332], [0.743, 9.143, 9.987], [0.733, 9.462, 5.706], [10.414, 1.648, 5.991], [2.748, 8.481, 11.648], [9.079, 9.995, 8.669], [3.467, 5.588, 7.544], [7.79, 6.24, 5.344], [2.524, 7.428, 5.719], [0.857, 7.606, 7.657], [3.625, 1.691, 6.796], [9.263, 5.832, 5.927], [9.644, 1.6, 12.647], [4.097, 9.405, 11.734], [7.029, 1.079, 12.252], [6.846, 3.788, 11.9], [7.073, 6.485, 11.727], [1.061, 4.887, 7.894], [1.02, 10.359, 12.259], [0.24, 6.236, 8.287], [2.949, 3.075, 7.282], [9.174, 3.035, 8.024], [0.988, 7.881, 6.055], [7.736, 5.064, 11.393], [2.307, 3.929, 11.352], [4.939, 6.402, 5.396], [7.831, 2.153, 5.966], [0.438, 1.311, 11.742], [10.423, 6.358, 9.844], [4.55, 7.909, 7.476], [5.293, 1.947, 10.368], [6.599, 3.22, 8.024], [0.977, 0.293, 7.938], [2.572, 4.368, 8.157], [8.256, 1.07, 13.36], [0.064, 10.377, 9.188], [0.062, 6.163, 11.418], [7.473, 8.902, 10.493], [10.41, 6.859, 5.334], [5.388, 8.493, 12.047], [3.802, 6.824, 6.511], [7.874, 2.257, 10.137], [9.294, 2.764, 6.4], [7.987, 4.804, 9.803], [5.089, 1.95, 6.128], [6.411, 7.784, 11.044], [2.703, 4.048, 9.756], [7.906, 3.385, 9.001], [1.522, 2.53, 11.699], [3.947, 0.714, 8.029], [3.946, -0.01, 12.907], [9.305, 6.053, 7.551], [-0.005, 1.123, 10.199], [6.349, 5.993, 7.506], [1.286, 5.183, 11.723], [6.671, 2.263, 11.227], [7.565, 9.588, 9.0], [6.233, 4.165, 5.569], [0.294, 7.638, 12.065], [6.339, 5.727, 5.899], [6.504, 0.295, 8.774], [4.996, 0.675, 9.324], [1.19, 8.915, 11.526], [2.498, 0.951, 5.884], [7.126, 8.416, 7.981], [6.422, 2.822, 6.437], [9.533, 4.225, 5.674], [9.265, 5.34, 12.102], [5.599, 7.19, 9.772], [3.5, 4.239, 12.371], [4.321, 10.051, 10.264], [5.906, 7.376, 8.211], [1.365, 2.345, 19.19], [8.229, 2.504, 16.273], [4.024, -0.096, 15.967], [8.44, 6.59, 22.837], [4.911, 7.382, 19.199], [1.437, 7.844, 21.253], [3.213, 8.937, 19.622], [1.44, -0.131, 21.448], [3.189, 9.256, 21.736], [4.939, 7.844, 21.255], [6.903, 4.976, 18.047], [-0.308, 5.44, 23.261], [3.189, 2.633, 23.208], [8.44, 5.117, 21.451], [-0.31, 7.88, 23.21], [4.938, 2.593, 21.251], [6.685, 2.632, 23.207], [6.689, 7.882, 23.212], [3.191, 0.193, 23.261], [3.057, 1.19, 19.457], [3.183, 3.795, 19.49], [6.776, 6.506, 19.436], [3.19, 4.005, 21.736], [-0.31, 9.254, 21.739], [10.005, 3.868, 15.642], [1.612, 8.961, 17.619], [-0.31, 2.631, 23.206], [6.688, 0.192, 23.266], [1.44, 2.594, 21.252], [-0.176, 8.758, 15.809], [0.043, 3.868, 19.64], [3.19, 5.442, 23.264], [-0.343, 6.471, 19.472], [8.439, 7.844, 21.255], [4.941, -0.132, 21.447], [-0.115, -0.319, 17.693], [1.934, 1.794, 14.648], [4.938, 5.119, 21.448], [1.163, 6.228, 17.444], [6.689, 9.255, 21.741], [4.278, 3.063, 17.318], [1.441, 6.589, 22.835], [4.761, 2.418, 19.215], [6.33, 3.701, 19.469], [4.489, 8.271, 15.533], [8.438, -0.132, 21.452], [3.086, 6.425, 19.226], [4.94, 1.34, 22.835], [6.767, 9.048, 19.407], [8.439, 1.34, 22.836], [4.939, 6.59, 22.837], [6.688, 5.443, 23.261], [4.852, 8.678, 17.647], [3.362, -0.231, 18.059], [6.624, 3.989, 16.146], [-0.31, 0.192, 23.262], [1.441, 1.341, 22.835], [8.51, 6.246, 17.569], [8.532, 3.683, 17.884], [1.393, 7.567, 19.18], [6.688, 4.005, 21.736], [-0.282, 8.978, 19.458], [-0.31, 4.005, 21.736], [5.029, 5.759, 17.752], [9.919, 1.265, 16.256], [8.505, 7.141, 14.584], [8.476, 7.694, 19.108], [1.442, 5.119, 21.445], [10.137, 4.949, 18.066], [3.186, 7.883, 23.207], [8.439, 2.594, 21.253], [3.068, 5.126, 17.596], [1.195, 6.343, 14.533], [3.488, 4.603, 15.506], [4.734, 2.122, 14.522], [9.761, 5.569, 14.561], [8.422, 10.1, 14.027], [7.872, 2.253, 14.359], [8.498, 9.157, 17.486], [0.944, 2.281, 16.062], [-0.124, 1.088, 19.032], [5.234, 0.59, 18.414], [3.19, 7.05, 16.451], [1.512, 7.805, 15.798], [6.573, 8.905, 15.883], [4.686, 6.946, 14.142], [1.739, 1.03, 17.25], [1.381, 3.604, 17.434], [8.459, 8.755, 15.326], [7.29, 0.964, 17.023], [3.503, 0.807, 14.479], [3.125, 5.727, 13.756], [2.556, 8.796, 14.78], [6.58, 9.892, 17.624], [4.904, 3.47, 15.694]]}, "run_times": ["melt and quench of 2 cells with the learned potential PET-MAD, 64 runs (167 atoms): 2,274 to 6,223 s each on 4 vCPUs (AMD EPYC, Intel Xeon).", "r²SCAN relaxation, 128 runs (167 atoms): 106 to 886 s each on 16 vCPUs (AMD EPYC, Intel Xeon).", "HSE06 single point, 4 runs (167 atoms): 436 to 831 s each on 16 vCPUs (AMD EPYC, Intel Xeon)."]}